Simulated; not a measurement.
{"formula": "AgMn2S4", "space_group": "Fd-3m", "property": "relaxed structure and formation energy", "method": {"name": "r²SCAN", "program": "dft", "known_error": "On magnetic metals in our tests, it missed measured formation enthalpies by 0.08 eV per atom and volumes by 2% on average. Its competing phases and elements may have used any of our builds. Put on one zero, their energies agreed within 0.13 meV per atom in nine of ten, but about one magnetic run in fifty ended in another state."}, "notes": ["A learned potential took the relaxation's first steps, and DFT finished it. No distortion of lower symmetry was looked for, except any that an order of spins or orbitals brings, so the crystal may be unstable against one.", "The hull is built from a list of measured and predicted phases of these elements, in the same method. Most of those were relaxed by a learned potential and then loosely by DFT, which in a few left the potential's cell as it was.", "In our tests the cohesive energies of 22 transition metals missed by 0.4 eV per atom on average, and a compound carries its elements' errors in proportion.", "The states at the Fermi level are averaged over about 0.1 eV.", "The formation energy is relative to fcc Ag, antiferromagnetic δ-Mn (lower in r²SCAN than its usual form) and orthorhombic S₈.", "Our list of phases has no other structure of this formula, so none was compared.", "Without a U, r²SCAN can turn an insulating sulfide or selenide with moments into a metal, as r²SCAN did GaV₄S₈ in our tests, though most such metals had no gap in HSE06 either.", "r²SCAN can give a metal moments that are too large, or that the real one lacks, and can choose the wrong order."], "structure": {"origin_choice": 2, "cell": {"a": 10.205}, "sites": [["Ag", "8a", 0.125, 0.125, 0.125], ["Mn", "16d", 0.5, 0.5, 0.5], ["S", "32e", 0.2636, 0.2636, 0.2636]], "relaxed_in": "r²SCAN", "before_relaxation": {"source": "a calculated one from the Alexandria database", "space_group": "Fd-3m", "origin_choice": 2, "cell": {"a": 10.026}, "sites": [["Ag", "8a", 0.125, 0.125, 0.125], ["Mn", "16d", 0.5, 0.5, 0.5], ["S", "32e", 0.2658, 0.2658, 0.2658]]}}, "values": {"formation_energy_eV_per_atom": -0.697, "energy_above_hull_meV_per_atom": 0, "cohesive_energy_eV_per_atom": 3.72, "band_gap_eV": 0.0, "states_at_fermi_level_per_eV_per_atom": 0.37, "unenhanced_sommerfeld_coefficient_mJ_per_K2_per_mol_of_atoms": 0.88, "density_g_per_cm3": 4.32, "volume_Å3_per_atom": 18.98, "magnetic_order": "ferromagnetic", "kind_of_order_is_decided_in_this_method": true, "net_moment_μB_per_formula_unit": 7.0, "dimensions_of_bonding": 3, "is_polar": false, "nearest_neighbours_Å": {"Mn–S": 2.42, "Ag–S": 2.45}, "neighbours": {"Ag": "4 S at 2.45 Å [AgS₄ tetrahedron]", "Mn": "6 S at 2.42 Å [MnS₆ octahedron, angles 83 to 97°]", "S": "3 Mn at 2.42 Å and 1 Ag at 2.45 Å"}, "shortest_distances_of_other_pairs_Å": {"Mn–Mn": 3.61}, "lowest_mixture_of_other_formulas": [{"formula": "MnS2", "space_group": "P-3m1", "share_of_atoms": 0.643, "formation_energy_eV_per_atom": -0.782, "structure_is_by_analogy": true}, {"formula": "Ag2S", "space_group": "Cmcm", "share_of_atoms": 0.214, "formation_energy_eV_per_atom": -0.125, "structure_is_from": "the Materials Project"}, {"formula": "MnS", "space_group": "F-43m", "share_of_atoms": 0.143, "formation_energy_eV_per_atom": -1.12, "structure_is_from": "the Materials Project"}], "energy_above_that_mixture_meV_per_atom": -7}, "notes_on_the_results": {"notes": ["Through its 4 S, Ag shares corners with 12 Mn. Through its 6 S, Mn shares edges with 6 Mn, and corners with 6 Ag.", "The MnS in the mixture lies 45 meV per atom below its usual form, which is in space group Fm-3m (COD 9008675).", "The relaxed crystal is itself among the listed phases, one built by analogy with a form of AgCr₂S₄."]}, "run_times": {"relaxation_and_ground_state": ["The learned potential PET-OMat, first guess at the structure, which DFT may not use (14 atoms): 8 s on 4 vCPUs (Intel Xeon).", "r²SCAN single point, 4 runs (14 atoms, spin-polarised): from 11 s (4×4×4 k-mesh) to 23 s (7×7×7 k-mesh) on 4 vCPUs (AMD EPYC), summing to 62 s.", "r²SCAN single point, 5 runs (spin-polarised): from 9 s (14 atoms, 6×6×6 k-mesh, light settings) to 23 s (28 atoms, 108 k-points, light settings) on 16 vCPUs (AMD EPYC), summing to 85 s.", "r²SCAN relaxation, 5 runs (spin-polarised): from 10 s (14 atoms, 144 k-points, 6 steps) to 53 s (28 atoms, 72 k-points, 7 steps) on 16 vCPUs (AMD EPYC), summing to 1.8 min.", "r²SCAN single point with band energies (14 atoms, 7×7×7 k-mesh, bands at 47 k-points, spin-polarised): 17 s on 16 vCPUs (Intel Xeon).", "r²SCAN single point with band energies (14 atoms, 7×7×7 k-mesh, bands at 2 k-points, spin-polarised): 21 s on 4 vCPUs (AMD EPYC).", "Together these used 62 vCPU-minutes."]}}